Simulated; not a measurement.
{"formula": "NaTlPtO4", "space_group": "Imma", "property": "refractive index and optical absorption", "method": {"name": "r²SCAN by independent particles, moved to HSE06's gap, without excitons, local fields, phonons or spin–orbit coupling", "program": "dft", "known_error": "In our tests on 54 crystals with direct gaps over 1.2 eV, it missed the refractive index measured below the gap by 3% on average, while Abbe numbers were about a quarter too high, and absorption near the edge was often only half the measured."}, "notes": ["If p, d or f levels of Tl and Pt form a band edge, spin–orbit coupling mixes them, which can brighten a weak or forbidden transition, though not one that parity forbids, and can shrink the spread between polarisations.", "The onsets share the error of HSE06's gap. We have no test on such crystals, and in our tests on nine compounds of Pd, Pt or Ir without moments, none an oxide, fluoride or chloride, HSE06 missed the measured gap by 0.3 eV on average, either way.", "The remaining notes are on the crystal's structure and ground state.", "In our tests on compounds of Rh, Ir, Pd, Pt or Au with oxygen or a halogen, the gap in r²SCAN was typically 30 to 50% narrower than HSE06's, which may itself be too wide."], "structure": {"cell": {"a": 6.259, "b": 6.614, "c": 9.574}, "sites": [["Na", "4e", 0, 0.25, 0.6175], ["Tl", "4a", 0, 0, 0], ["Pt", "4c", 0.25, 0.25, 0.25], ["O", "8h", 0, 0.0528, 0.2449], ["O", "8i", 0.2394, 0.25, 0.0402]], "relaxed_in": "r²SCAN", "starting_structure": "a calculated one from the Alexandria database"}, "values": {"refractive_index_at_long_wavelengths": 2.28, "electronic_permittivity": 5.18, "refractive_index_at_589_nm": 2.41, "refractive_index_at_589_nm_by_polarisation": {"along a": 2.47, "along b": 2.33, "along c": 2.43}, "birefringence_at_long_wavelengths": 0.125, "birefringence_at_589_nm": 0.143, "abbe_number": null, "onset_of_direct_absorption_at_1_per_μm_eV": 3.1, "onset_above_band_gap_eV": 0.82, "onset_of_direct_absorption_at_10_per_μm_eV": 3.44, "direct_absorption_at_589_nm_per_μm": 0, "efficiency_of_an_ideal_solar_cell_0.5_μm_thick_by_direct_absorption_percent": 4.6}, "ground_state": {"method": "r²SCAN", "program": "dft", "energy_above_hull_meV_per_atom": 49, "magnetic_order": "none"}, "notes_on_the_results": {"notes": ["Every transition is moved up by 0.89 eV, which makes the least direct gap 2.28 eV, as in HSE06. That is also its band gap.", "The transition across r²SCAN's least direct gap, at Γ, is forbidden or nearly so: its Kane energy 2|p|²/m is under 0.01 eV. The first transition at that point whose mean Kane energy is 1 eV or more lies 1.78 eV higher.", "Direct absorption that is under 1 per μm, but can still matter in a thick piece, begins at the least direct gap of 2.28 eV.", "Some polarisation reaches 1 per μm at 2.98 eV, and at 3.19 eV all of them do, a spread of 0.21 eV. By axis, it is first reached at 2.98 eV along a, 3.19 eV along b and 3.09 eV along c.", "Up to 9 eV, the mean ε₂, smoothed by 0.1 eV, has a peak of 7.1 at 5.3 eV.", "The mean index rises by 0.1258 from 656 to 486 nm, for an Abbe number of 11.2, which doesn't count, since the crystal absorbs at or near those wavelengths.", "Sunlight (AM1.5G) offers 9.3 mA/cm² above the band gap of 2.28 eV, of which a film 500 nm thick on a mirror, with no reflection at its front, absorbs 2.6. With only the radiative loss of a perfect absorber with that gap, a film's efficiency would be 4.6%."]}, "run_times": {"this_property": ["HSE06 single point with band energies (14 atoms, 75 k-points, bands at 4 k-points): 29 s on 16 vCPUs (Intel Xeon).", "r²SCAN single point with independent-particle optics (14 atoms, 108 k-points, 54-point k-mesh for the optics, 117 bands, k·p interpolation between the k-points): 97 s on 4 vCPUs (Intel Xeon).", "r²SCAN single point with independent-particle optics (14 atoms, 108 k-points, 1 k-point for the optics, 29 empty bands): 28 s on 4 vCPUs (Intel Xeon).", "Together these used 16 vCPU-minutes."]}}